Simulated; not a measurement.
{"formula": "Y2PdPt", "space_group": "Pmc2_1", "property": "plasma frequency and Fermi velocity", "method": {"name": "r²SCAN", "program": "The DFT code and BoltzTraP2 26.3.1", "known_error": "In our tests on 28 metals, its plasma frequencies missed the measured ones by 13% in the median and were mostly too high, most of all in the magnets Fe and FeSn, at 1.7 and 2.6 times the measured."}, "notes": ["BoltzTraP2 interpolated the bands from 520 irreducible k-points. The sums over the Fermi surface are at 300 K, without spin–orbit coupling. The plasma frequency is Drude's, unscreened. All electrons are taken to have one mean free path λ, which isn't calculated. Correlations that make electrons heavier are left out."], "values": {"plasma_frequency_eV": 3.64, "rms_fermi_velocity_1e5_m_per_s": 4.23, "resistivity_times_mean_free_path_1e-16_ohm_m2": 16.6, "lowest_plasma_frequency_eV": 2.99, "highest_plasma_frequency_eV": 4.0, "resistivity_times_mean_free_path_along_best_axis_1e-16_ohm_m2": 13.9, "resistivity_times_mean_free_path_along_worst_axis_1e-16_ohm_m2": 23.8}, "structure": {"cell": {"a": 4.536, "b": 5.543, "c": 7.045}, "sites": [["Y", "2a", 0, 0.1041, 0], ["Y", "2b", 0.5, 0.3875, 0.3673], ["Pd", "2a", 0, 0.4067, 0.6436], ["Pt", "2b", 0.5, 0.1017, 0.7262]], "relaxed_in": "r²SCAN", "starting_structure": "a calculated one from the Open Quantum Materials Database"}, "ground_state": {"method": "r²SCAN", "program": "dft", "energy_above_hull_meV_per_atom": 0, "magnetic_order": "none"}, "notes_on_the_results": {"notes": ["The plasma frequency is 4.00 eV along a, 3.84 along c and 2.99 along b, with a root mean square of 3.64. On their own k-mesh, these sums have 0.63 states per eV and atom at the Fermi level.", "The resistivity times λ is 13.9 × 10⁻¹⁶ Ω m² along a, 15.0 along c and 23.8 along b, with a harmonic mean of 16.6."]}, "run_times": {"this_property": ["r²SCAN single point with band energies (8 atoms, 240 k-points, bands at 84 k-points): 58 s on 4 vCPUs (AMD EPYC).", "r²SCAN single point with band energies, 4 runs (8 atoms, 240 k-points): from 12 s (bands at 200 k-points) to 21 s (bands at 320 k-points) on 16 vCPUs (AMD EPYC), summing to 69 s.", "BoltzTraP2, band interpolation and Boltzmann transport, 3 runs (8 atoms, 4 bands): from 4 s (84 irreducible k-points) to 5 s (520 irreducible k-points) on 4 vCPUs (AMD EPYC), summing to 13 s.", "Together these used 23 vCPU-minutes."]}}